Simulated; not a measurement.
{"formula": "AgTaO3", "space_group": "P4/mbm", "property": "electric field gradients and quadrupole couplings", "method": {"name": "r²SCAN", "program": "dft", "known_error": "In our tests on 74 crystals, 83 quadrupole couplings of various elements lay typically 10% from the measured ones, and within 25% four times in five, though small ones can be far off."}, "notes": ["The gradients are for atoms at rest. Vzz is the tensor's principal value of largest size. A coupling is the size of eQVzz/h, for the isotope's tabulated quadrupole moment Q (Stone, IAEA, INDC(NDS)-0833, 2021). A site's number counts its element's sites in the structure's order.", "Spin–orbit coupling is left out, which can move the gradients at and beside Ta. In our tests it moved some heavy elements' by next to nothing, and Bi's in Bi₂Se₃ by over half.", "The remaining notes are on the crystal's structure and ground state.", "r²SCAN puts Cu's and Ag's filled d levels too high, so such a compound's gap is typically 0.8 to 1.5 eV too narrow, and can close."], "structure": {"cell": {"a": 5.537, "c": 3.963}, "sites": [["Ag", "2c", 0, 0.5, 0.5], ["Ta", "2a", 0, 0, 0], ["O", "2b", 0, 0, 0.5], ["O", "4g", 0.2044, 0.7044, 0]], "relaxed_in": "r²SCAN", "starting_structure": "a calculated one from the Open Quantum Materials Database"}, "values": {"sites": {"Ag": {"Vzz_1e21_V_per_m2": 6.62, "asymmetry": 0.08}, "Ta": {"Vzz_1e21_V_per_m2": -2.44, "asymmetry": 0.0, "isotope": "181Ta", "quadrupole_coupling_size_MHz": 187, "highest_NQR_line_MHz": 40.1}, "O1": {"Vzz_1e21_V_per_m2": 1.16, "asymmetry": 0.0, "Vzz_axis": "along c (towards a neighbouring Ta)", "isotope": "17O", "quadrupole_coupling_size_MHz": 0.718, "highest_NQR_line_MHz": 0.215}, "O2": {"Vzz_1e21_V_per_m2": 1.08, "asymmetry": 0.47, "Vzz_axis": "at right angles to c (towards a neighbouring Ta)", "isotope": "17O", "quadrupole_coupling_size_MHz": 0.668, "highest_NQR_line_MHz": 0.193}}}, "ground_state": {"method": "r²SCAN", "program": "dft", "energy_above_hull_meV_per_atom": 2, "magnetic_order": "none"}, "notes_on_the_results": {"notes": ["By Löwdin's projections, O1's p orbital along the axis of Vzz holds 1.63 electrons, and the two across it 1.69 each on average; O2's p orbital along the axis of Vzz holds 1.63 electrons, and the two across it 1.69 each on average. These counts move charge from anions to cations, so they compare only between sites with like neighbours, and to about 0.03 electron. So small an imbalance says little about the gradient."]}, "run_times": {"this_property": ["r²SCAN single point with electric field gradients (10 atoms, 300 k-points): 11 s on 4 vCPUs (Intel Xeon).", "r²SCAN single point (10 atoms, 300 k-points): 14 s on 4 vCPUs (Intel Xeon).", "Together these used 1.7 vCPU-minutes."]}}